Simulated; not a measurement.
{"material": "AlN with Zn on 4.17% of the cation sites and Ta on 2.08% of the cation sites, stress-free", "wanted": "its permittivity, stiffness and piezoelectric constants", "series": ["AlN with 2 X on cation sites and 1 Ta on cation sites, in a cell of 48 formula units, stress-free: the element X changes", "AlN with 2 Zn on cation sites and 1 X on cation sites, in a cell of 48 formula units, stress-free: the element X changes", "AlN with 2n Zn on cation sites and n Ta on cation sites, in a cell of 48 formula units, stress-free: the number n changes"], "method": "Plane-wave PAW DFT in our DFT code, at 0 K, in a neutral periodic cell of 48 formula units, Al45Zn2TaN48, with a smooth cutoff centred at 570 eV (510 in HSE06). Structures were searched with the learned potential PET-MAD, and relaxed on the forces of r²SCAN+rVV10. The cations are in one fixed quasi-random arrangement. The cell's a and c are relaxed, and it keeps its hexagonal shape. Values in r²SCAN, PBEsol, LDA and HSE06 are each relaxed again in that functional, on its own lattice. Gaps are between the last filled and the first empty level on four k-points that include Γ, after a search for lower electronic states. Optical permittivities and Born charges are by perturbation theory, on k-points that our DFT code refines. The ions' harmonic response, the stiffness and the Berry phases are by finite differences on the k-point (¼, ¼, ¼), and in HSE06 on those four points.", "definitions": "Permittivities are relative and at fixed strain, stiffnesses are at fixed field, and piezoelectric constants are the proper ones. All are those of one domain, with no part from moving walls, hopping defects or a change of phase. Axis 3 is c, from a cation to the anion that it bonds along c, and the tensors are averaged about it. d33f = e33/C33 and e31f = e31 − e33·C13/C33 are a clamped film's, kt² = e33²/(e33² + ε₀·ε33·C33), and the sound speed is the longitudinal one at open circuit. The effective polar frequency is that at which one vibration with all the Born charges' strength would give the ions' part of the permittivity. The shifts are means along axis 3, for a field or a strain along it, and linearity is tested only there. Coordinations are Hoppe's effective ones.", "known_errors": ["Mean errors of r²SCAN+rVV10 against measurements at room temperature, with marks that were set beforehand: undoped wurtzites' stiffness, 5% on 15 values (mark 10%); undoped wurtzites' piezoelectric constants, 17% on 6 values (mark 20%); undoped wurtzites' static permittivity, 8% on 5 values (mark 15%); AlScN's stiffness, 5% on 14 values (mark 10%) and 8% on 6 changes with doping (mark 50%); AlScN's piezoelectric constants e, 10% on 11 values (mark 20%) and 22% on 2 changes with doping (mark 50%); AlScN's piezoelectric constants d, 13% on 7 values (mark 30%); d33 in wurtzite alloys other than AlScN, 57% on 4 values (mark 30%), which misses; their gain in d33, 37% on 6 changes with doping (mark 50%); AlN alloys' coupling, 36% on 7 values (mark 30%) and 65% on 2 changes with doping (mark 50%), which misses; AlN alloys' sound speed, 6% on 5 values (mark 7%) and 20% on 3 changes with doping (mark 50%); AlN alloys' static permittivity, 19% on 8 values (mark 20%); wurtzites' optical permittivity, 12% on 11 values (mark 10%) and 37% on 5 changes with doping (mark 50%), which misses.", "For AlN and its alloys alone, the sizes were off by these amounts: static permittivity −35 to +15% (9 values); constants e −13 to +24% (14 values); constants d −22 to +28% (9 values); coupling −4 to +94% (7 values); stiffness −16 to +14% (19 values); optical permittivity −6 to −3% (3 values).", "Most alloys' measured values are films' or resonators', and laboratories differ by up to about half, so that error may not all be the method's. Strained films, GaN's piezoelectric constants and hosts other than AlN, GaN and ZnO weren't checked against measurements.", "Against denser k-meshes, in three alloys, the semilocal permittivities, stiffnesses and e33 moved by 0.2% at most, and the shears' e by under 2%.", "In 8 polar cells VASP, along our DFT code's patterns of shifts, differed on average by 12.6% in the ions' part of ε33, 1.2% in e33 and 0.3% in C33.", "In 12 nitride alloys, the standard deviation between two or three quasi-random arrangements was 0 to 8% in e33, 1 to 12% in d33f and 0 to 5% in ε33."], "phases": {"wurtzite": {"static_permittivity_33": {"r²SCAN+rVV10": 9.68, "r²SCAN": 9.71, "PBEsol": 10.39, "LDA": 10.12, "HSE06": 9.68}, "static_permittivity_11": {"r²SCAN+rVV10": 8.08, "r²SCAN": 8.11, "PBEsol": 8.61, "LDA": 8.41, "HSE06": 8.04}, "optical_permittivity_33": {"r²SCAN+rVV10": 4.58, "r²SCAN": 4.56, "PBEsol": 5.0, "LDA": 4.9, "HSE06": 4.47}, "optical_permittivity_11": {"r²SCAN+rVV10": 4.35, "r²SCAN": 4.34, "PBEsol": 4.73, "LDA": 4.64, "HSE06": 4.26}, "e33_C_per_m2": {"r²SCAN+rVV10": 1.56, "r²SCAN": 1.5, "PBEsol": 1.64, "LDA": 1.7, "HSE06": 1.58}, "e31_C_per_m2": {"r²SCAN+rVV10": -0.59, "r²SCAN": -0.57, "PBEsol": -0.63, "LDA": -0.66, "HSE06": -0.59}, "e15_C_per_m2": {"r²SCAN+rVV10": -0.31, "r²SCAN": -0.3, "PBEsol": -0.34, "LDA": -0.36, "HSE06": -0.32}, "d33_pm_per_V": {"r²SCAN+rVV10": 5.7, "r²SCAN": 5.4, "PBEsol": 6.7, "LDA": 6.6, "HSE06": 5.8}, "d31_pm_per_V": {"r²SCAN+rVV10": -2.3, "r²SCAN": -2.2, "PBEsol": -2.7, "LDA": -2.7, "HSE06": -2.4}, "d15_pm_per_V": {"r²SCAN+rVV10": -2.7, "r²SCAN": -2.5, "PBEsol": -3.2, "LDA": -3.3, "HSE06": -2.7}, "d33f_pm_per_V": {"r²SCAN+rVV10": 4.27, "r²SCAN": 4.13, "PBEsol": 4.88, "LDA": 4.84, "HSE06": 4.38}, "e31f_C_per_m2": {"r²SCAN+rVV10": -1.07, "r²SCAN": -1.02, "PBEsol": -1.17, "LDA": -1.22, "HSE06": -1.09}, "thickness_coupling_kt2_percent": {"r²SCAN+rVV10": 7.2, "r²SCAN": 6.7, "PBEsol": 8.0, "LDA": 8.4, "HSE06": 7.5}, "C33_GPa": {"r²SCAN+rVV10": 364, "r²SCAN": 364, "PBEsol": 335, "LDA": 351, "HSE06": 360}, "C11_GPa": {"r²SCAN+rVV10": 392, "r²SCAN": 390, "PBEsol": 363, "LDA": 381, "HSE06": 390}, "C12_GPa": {"r²SCAN+rVV10": 140, "r²SCAN": 137, "PBEsol": 136, "LDA": 144, "HSE06": 140}, "C13_GPa": {"r²SCAN+rVV10": 110, "r²SCAN": 108, "PBEsol": 110, "LDA": 116, "HSE06": 112}, "C44_GPa": {"r²SCAN+rVV10": 116, "r²SCAN": 117, "PBEsol": 105, "LDA": 109, "HSE06": 117}, "sound_speed_along_c_km_per_s": {"r²SCAN+rVV10": 10.41, "r²SCAN": 10.4, "PBEsol": 10.07, "LDA": 10.2, "HSE06": 10.36}, "gap_eV": {"r²SCAN+rVV10": 3.24, "r²SCAN": 3.26, "PBEsol": 2.85, "LDA": 2.82, "HSE06": 4.23}, "lattice_constants_A": {"r²SCAN+rVV10": [3.118, 4.989], "r²SCAN": [3.122, 4.997], "PBEsol": [3.127, 4.998], "LDA": [3.102, 4.96], "HSE06": [3.12, 4.985]}, "what_explains_them_in_r²SCAN+rVV10": {"c_over_a": 1.6, "mean_u": 0.3819, "least_and_most_buckling_of_a_column_A": [0.53, 0.62], "volume_per_cation_site_A3": 21.01, "density_g_per_cm3": 3.62, "by_element": {"Al": {"coordination": 4.0, "bond_A": 1.889, "bader_charge_e": 2.5, "born_charge_11_33_e": [2.55, 2.71], "shift_against_N_pm_per_MV_per_cm": 0.22, "shift_against_N_pm_per_percent_of_strain": 0.94}, "Zn": {"coordination": 4.0, "bond_A": 2.022, "bader_charge_e": 1.09, "born_charge_11_33_e": [1.75, 1.88], "shift_against_N_pm_per_MV_per_cm": 0.22, "shift_against_N_pm_per_percent_of_strain": 1.05}, "Ta": {"coordination": 4.0, "bond_A": 1.94, "bader_charge_e": 2.53, "born_charge_11_33_e": [3.68, 4.37], "shift_against_N_pm_per_MV_per_cm": 0.27, "shift_against_N_pm_per_percent_of_strain": 2.14}, "N": {"coordination": 4.0, "bond_A": 1.895, "bader_charge_e": -2.44, "born_charge_11_33_e": [-2.54, -2.71]}}, "effective_polar_frequency_11_33_per_cm": [661, 601], "ions'_part_of_the_permittivity_33": {"linear": 5.11, "between fields of ±1 MV/cm": 5.1}, "with_the_ions_clamped": {"e33_C_per_m2": -0.47, "C33_GPa": 466}, "ions'_part_of_e33_C_per_m2": {"linear": 2.03, "between strains of ±0.5%": 2.03}}}}, "changes": {"from": "AlN, stress-free", "the wurtzite phase's static permittivity along c": {"r²SCAN+rVV10": 0.53, "r²SCAN": 0.54, "PBEsol": 0.6, "LDA": 0.59, "HSE06": 0.53, "methods_agree_on_the_sign": "yes"}, "the wurtzite phase's e33, in C/m²": {"r²SCAN+rVV10": 0.05, "r²SCAN": 0.04, "PBEsol": 0.05, "LDA": 0.06, "HSE06": 0.05, "methods_agree_on_the_sign": "yes"}, "the wurtzite phase's d33 with its plane clamped, in pm/V": {"r²SCAN+rVV10": 0.35, "r²SCAN": 0.32, "PBEsol": 0.4, "LDA": 0.41, "HSE06": 0.36, "methods_agree_on_the_sign": "yes"}, "the wurtzite phase's thickness coupling kt², in %": {"r²SCAN+rVV10": 0.4, "r²SCAN": 0.3, "PBEsol": 0.4, "LDA": 0.5, "HSE06": 0.4, "methods_agree_on_the_sign": "yes"}, "the wurtzite phase's C33, in GPa": {"r²SCAN+rVV10": -20, "r²SCAN": -20, "PBEsol": -19, "LDA": -20, "HSE06": -21, "methods_agree_on_the_sign": "yes"}}, "r²SCAN+rVV10_structure_of_the_wurtzite_phase": {"cell_A": [[9.355, 0.0, 0.0], [0.0, 10.802, 0.0], [0.0, 0.0, 9.978]], "fractional_positions": {"Al": "0.0008 0.0013 0.9994; 0.1670 0.2505 0.9988; 0.0017 0.1671 0.2502; 0.1661 0.4155 0.2507; 0.0024 0.0004 0.5004; 0.1680 0.2505 0.5000; 0.0010 0.1673 0.7491; 0.1678 0.4167 0.7493; 0.0005 0.4992 0.9989; 0.1664 0.7502 0.9989; 0.0064 0.6648 0.2525; 0.1664 0.9174 0.2509; 0.0000 0.4986 0.5022; 0.1660 0.7513 0.5012; 0.0013 0.6653 0.7492; 0.1665 0.9172 0.7511; 0.3324 0.0009 0.9969; 0.4998 0.2496 0.0000; 0.3318 0.1668 0.2503; 0.4943 0.4110 0.2502; 0.4986 0.2484 0.5007; 0.3342 0.1659 0.7499; 0.3332 0.4993 0.0002; 0.4967 0.7512 0.9920; 0.3266 0.6652 0.2521; 0.4978 0.9237 0.2522; 0.3324 0.4994 0.5013; 0.4946 0.7536 0.5043; 0.3312 0.6657 0.7489; 0.4995 0.9186 0.7506; 0.6670 0.0008 0.9992; 0.8335 0.2488 0.9987; 0.6667 0.1665 0.2505; 0.8390 0.4113 0.2519; 0.6661 0.0001 0.5010; 0.8335 0.2479 0.5008; 0.6654 0.1664 0.7490; 0.8341 0.4161 0.7495; 0.6663 0.4962 0.9927; 0.8368 0.7522 0.9923; 0.8358 0.9243 0.2527; 0.6672 0.4937 0.5053; 0.8388 0.7535 0.5045; 0.6675 0.6665 0.7503; 0.8343 0.9189 0.7496", "Zn": "0.3320 0.0016 0.5030; 0.4980 0.4151 0.7511", "Ta": "0.6667 0.6674 0.2459", "N": "0.0004 0.0015 0.1894; 0.1656 0.2509 0.1889; 0.0003 0.1669 0.4404; 0.1647 0.4178 0.4397; 0.0002 0.0008 0.6911; 0.1667 0.2503 0.6909; 0.0003 0.1670 0.9401; 0.1665 0.4173 0.9411; 0.9991 0.5005 0.1905; 0.1661 0.7498 0.1894; 0.9984 0.6650 0.4415; 0.1564 0.9110 0.4365; 0.0000 0.4993 0.6918; 0.1652 0.7510 0.6914; 0.0002 0.6660 0.9406; 0.1648 0.9158 0.9427; 0.3321 0.0001 0.1888; 0.5007 0.2473 0.1908; 0.3324 0.1769 0.4354; 0.5012 0.4180 0.4396; 0.3323 0.9986 0.7053; 0.5002 0.2398 0.6870; 0.3331 0.1679 0.9421; 0.4994 0.4165 0.9553; 0.3321 0.5008 0.1926; 0.4942 0.7516 0.1876; 0.3335 0.6675 0.4403; 0.5108 0.9110 0.4366; 0.3234 0.5053 0.6870; 0.5007 0.7498 0.6933; 0.3323 0.6664 0.9406; 0.5014 0.9166 0.9424; 0.6675 0.9994 0.1898; 0.8338 0.2487 0.1899; 0.6677 0.1660 0.4398; 0.8336 0.4153 0.4402; 0.6679 0.9987 0.6914; 0.8335 0.2496 0.6909; 0.6670 0.1664 0.9407; 0.8342 0.4159 0.9413; 0.6685 0.4958 0.1907; 0.8391 0.7534 0.1890; 0.6679 0.6660 0.4401; 0.8339 0.9170 0.4413; 0.6773 0.5057 0.6897; 0.8341 0.7514 0.6932; 0.6674 0.6669 0.9465; 0.8339 0.9176 0.9407"}}, "run_times": ["one phase's search with PET-MAD, and its r²SCAN+rVV10 relaxations in our DFT code, 2 runs (96 atoms): 115 to 177 s each on 8 vCPUs (AMD EPYC).", "r²SCAN+rVV10 relaxations and responses to fields and strains, for 1 phase, in our DFT code (96 atoms): 456 s on 16 vCPUs (AMD EPYC).", "the phases relaxed again in r²SCAN, in our DFT code, with steps from PET-MAD (96 atoms): 41 s on 8 vCPUs (AMD EPYC).", "r²SCAN relaxations and responses to fields and strains, for 1 phase, in our DFT code (96 atoms): 266 s on 16 vCPUs (AMD EPYC).", "the phases relaxed again in PBEsol, in our DFT code, with steps from PET-MAD (96 atoms): 34 s on 8 vCPUs (AMD EPYC).", "PBEsol relaxations and responses to fields and strains, for 1 phase, in our DFT code (96 atoms): 196 s on 16 vCPUs (AMD EPYC).", "the phases relaxed again in LDA, in our DFT code, with steps from PET-MAD (96 atoms): 21 s on 8 vCPUs (AMD EPYC).", "LDA relaxations and responses to fields and strains, for 1 phase, in our DFT code (96 atoms): 162 s on 16 vCPUs (AMD EPYC).", "HSE06 relaxations and responses to fields and strains, for 1 phase, in our DFT code (96 atoms): 141 s on one H200."]}